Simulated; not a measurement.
{"formula": "SrLa2Co3O9", "space_group": "P-1", "property": "magnetic ground state among collinear orders", "method": {"name": "r²SCAN+U (U = 2.3 eV on Co)", "program": "dft", "known_error": "On oxides and halides with a U in our tests, it told rightly whether a magnet has a net moment or is an antiferromagnet in 158 of 184, missed measured ordered moments by 0.3 μB on average, and gave an order to 10 of 11 that really have none. Its competing phases and elements may have used any of our builds. Put on one zero, their energies agreed within 0.13 meV per atom in nine of ten, but about one magnetic run in fifty ended in another state."}, "notes": ["The moments are spins alone, and a site's is that within a sphere whose radius is about 0.4 of its atom's shortest bond.", "A label such as Co1 counts that element's sites, in the structure's order.", "The polarisation is averaged over about 0.1 eV.", "The crystal's structure is within 0.1 Å of space group P-3."], "caution": "Some of these results are doubtful; see the notes after them.", "values": {"magnetic_order": "ferromagnetic", "kind_of_order_is_decided_in_this_method": true, "net_moment_μB_per_formula_unit": 5.0, "magnetisation_T": 0.35, "site_moments_μB": {"Co1": 1.68, "Co2": 1.84, "O1": -0.1, "O2": -0.1, "O3": -0.11, "O4": -0.07, "O5": -0.08, "O6": -0.08}, "spin_polarisation_at_fermi_level_percent": 100, "whole_band_gap_of_the_insulating_spin_eV": 1.84, "list_of_orders": [{"order": "parallel spins", "energy_meV_per_magnetic_atom": 0}, {"order": "spins opposed in 1/6 of the Co2–Co2 pairs at 3.83 Å and 1/6 of the Co1–Co2 pairs at 3.83 Å", "energy_meV_per_magnetic_atom": 70}, {"order": "spins opposed in 1/3 of the Co2–Co2 pairs at 3.83 Å and 1/3 of the Co1–Co2 pairs at 3.83 Å", "energy_meV_per_magnetic_atom": 100}]}, "structure": {"cell": {"a": 5.424, "b": 5.418, "c": 6.639, "alpha": 90.15, "beta": 90.05, "gamma": 59.94}, "sites": [["Sr", "1a", 0, 0, 0], ["La", "2i", 0.3335, 0.3328, 0.67], ["Co", "1b", 0, 0, 0.5], ["Co", "2i", 0.3331, 0.3336, 0.1662], ["O", "1c", 0, 0.5, 0], ["O", "1d", 0.5, 0, 0], ["O", "1e", 0.5, 0.5, 0], ["O", "2i", 0.1464, 0.6604, 0.3426], ["O", "2i", 0.191, 0.1438, 0.3389], ["O", "2i", 0.3379, 0.8127, 0.6593]], "relaxed_in": "r²SCAN+U (U = 2.3 eV on Co)", "starting_structure": "a calculated one from the Alexandria database"}, "ground_state": {"method": "r²SCAN+U", "program": "dft", "energy_above_hull_meV_per_atom": 21}, "notes_on_the_results": {"notes": ["By their coarse meshes of k-points, the list's energies can be several meV off.", "Another structure of this formula, one from the Materials Project in space group P-1, lies 9 meV per atom below the crystal.", "The pairs that O bridges at over 140° are Co–O–Co at 3.83 Å (171 to 180°).", "This is the lowest state found from 25 collinear starts. The list's distances and energies, per Co, are from rougher runs with fewer k-points, on the structure relaxed from parallel spins. With the two compared states relaxed and with the full k-points, the best other state of short period (spins opposed in 1/3 of the Co2–Co2 pairs at 3.83 Å and 1/3 of Co1–Co2 at 3.83 Å) lies 92 meV per Co higher. An order that turns over less often, as with two layers up and two down, or unevenly, as with one spin in four, lies closer to parallel spins, at +70 meV per Co in the rougher runs, but isn't counted as the best other state. At least one more order whose period is longer than the shortest in its direction lies closer too, and isn't counted either. The list leaves out further states, from +106 up.", "The electrons with a U may settle in several states, and this is the lowest that a search found in this cell. A run that starts from free atoms' orbitals, with high parallel spins, ends instead in another metallic state with moments of 2.6 μB. That lies 11 meV per atom above the lowest state that a search of the orbitals finds, with both on a starting guess that a learned potential had relaxed and DFT hadn't.", "It is a half-metal, with its gap in the minority spin.", "The crystal comes out as a metal with its U, which suits insulators: a U favours moments, and an order of charges or orbitals that would open a gap can be missed."]}}